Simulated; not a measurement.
{"formula": "Ce2BiO2", "space_group": "I4/mmm", "property": "a calculation that gave no result", "of": {"calculation": "magnetocrystalline anisotropy", "settings": {"functional": "r2SCAN", "self-consistent": false}}, "method": {"name": "magnetocrystalline anisotropy, for the crystal as relaxed in r²SCAN", "program": "dft"}, "notes": ["The remaining notes are on the crystal's structure and ground state.", "r²SCAN leaves the 4f electron of trivalent Ce at the Fermi level, which can make an insulator a metal. A partly filled 4f shell has several states in r²SCAN, and a calculation can end in one that is up to 0.1 eV per atom above the lowest.", "Without a U, r²SCAN can turn an insulating oxide or halide with moments into a metal.", "r²SCAN can give a metal moments that are too large, or that the real one lacks, and can choose the wrong order."], "caution": "The crystal's structure or ground state is in some doubt; see the notes after the results.", "structure": {"cell": {"a": 4.021, "c": 13.542}, "sites": [["Ce", "4e", 0, 0, 0.3388], ["Bi", "2a", 0, 0, 0], ["O", "4d", 0, 0.5, 0.25]], "relaxed_in": "r²SCAN", "starting_structure": "a measured one from the Crystallography Open Database"}, "ground_state": {"method": "r²SCAN", "program": "dft", "energy_above_hull_meV_per_atom": 0, "magnetic_order": "ferromagnetic", "kind_of_order_is_decided_in_this_method": false}, "notes_on_the_results": {"notes": ["The anisotropy is not settled, since the spins' response to spin–orbit coupling could not be solved.", "The remaining notes are on the crystal's structure and ground state.", "The magnetic order is undecided, since an order that lay near or below parallel spins in rougher runs has no final run on this structure.", "A distortion to a lower symmetry strains the crystal by up to 0.6% and shifts atoms by up to 0.03 Å, which is averaged out in the structure that is given."]}, "run_times": {"this_calculation": ["r²SCAN single point with force-theorem magnetic anisotropy, stopped by an error (10 atoms, 200 k-points, spin-polarised): 75 s on 16 vCPUs (AMD EPYC)."]}}